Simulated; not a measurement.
{"formula": "Cs2PbZnBr6", "space_group": "Fm-3m", "property": "band gap", "method": {"name": "HSE06, without phonons or spin–orbit coupling, but for the values that name the coupling", "program": "dft", "known_error": "In our tests on ten halides of Tl or Pb, HSE06 without spin–orbit coupling missed the measured gap by 0.3 eV on average, either way."}, "notes": ["HSE06's band edges were sought on its k-mesh, at points where the ground state's bands lie at or near their edges, and where its own levels pointed to a narrower gap. So a place that symmetry doesn't fix is usually taken from those bands, and is only rough.", "The change that spin–orbit coupling makes to the gap is from HSE06 made self-consistent with it.", "In our tests on five halides of Tl or Pb, HSE06's gap with the coupling was 0.4 to 1.0 eV narrower than the measured one.", "Coordinates of k are in the reciprocal axes of the conventional cell."], "structure": {"cell": {"a": 11.102}, "sites": [["Cs", "8c", 0.25, 0.25, 0.25], ["Pb", "4a", 0, 0, 0], ["Zn", "4b", 0.5, 0.5, 0.5], ["Br", "24e", 0.2656, 0, 0]], "relaxed_in": "r²SCAN+rVV10", "starting_structure": "a calculated one from the Alexandria database"}, "values": {"band_gap_eV": 2.59, "gap_type": "indirect", "valence_top_at": "X", "conduction_bottom_at": "L", "least_direct_gap_eV": 3.43, "least_direct_gap_at": "near k = (0.65, 0.43, 0.42)", "band_gap_with_spin_orbit_eV": 2.37, "least_direct_gap_with_spin_orbit_eV": 3.18}, "ground_state": {"method": "r²SCAN+rVV10", "program": "dft", "energy_above_hull_meV_per_atom": 48, "band_gap_eV": 2.15, "band_gap_with_spin_orbit_eV": 1.95, "magnetic_order": "none"}, "run_times": {"this_property": ["HSE06 single point with band energies, 2 runs (10 atoms): 11 s (16 k-points, bands at 2 k-points) and 22 s (3×3×3 k-mesh, bands at 4 k-points) on 16 vCPUs (Intel Xeon).", "HSE06+SOC single point with band energies (10 atoms, 16 k-points, bands at 2 k-points): 29 s on 16 vCPUs (AMD EPYC).", "Together these used 17 vCPU-minutes."]}}